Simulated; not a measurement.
{"material": "amorphous SiO₂/largely crystalline HfO₂ with an oxide layer of 75% Sn and 25% Mo", "family": "dipole layers between amorphous silica and largely crystalline hafnia", "design": {"dopant": "Sn", "codopant": "Mo", "share": 25}, "added_cations_1e14_per_cm2": {"Mo": 1.81, "Sn": 5.44}, "method": "Learned potentials made this structure. NEP89 quenched the two films, and PET-MAD relaxed them, and then, with every mass set to 25 u, melted the middle of the stack at 5000 K, held it at 3200 K for 4.5 ps, cooled it to 1400 K in 9 ps and then to 100 K, and relaxed it. r²SCAN at 500 eV (PAW, Γ point, dipole correction) then relaxed it for up to 12 steps, towards 0.12 eV/Å. Atoms tagged 0 stayed where the potentials put them, and those tagged 2 moved as one body. The undoped stacks' and crystalline oxides' values were calculated beforehand in the DFT code, with the same PAW files. A threshold shift is the vacuum step of a blank, which is the same stack with a layer of HfO₂, less this stack's.", "check_against_measurements": "This method missed its check: for six elements, differences between mean shifts were 0.32 V off, where 0.25 was allowed and predicting no change gives 0.44. That supports a large change's direction, and not its size. The other quantities are unchecked. No measured shift was compared for Mo. No measured shift was compared for Sn.", "limits": "There is no silicon channel, gate metal or fixed charge, and the layer was put at the interface by hand. The potentials have no explicit long-range electrostatics. PET-MAD's energies favour large dipoles more than r²SCAN's do, so it probably exaggerates differences between layers. The slab's free faces can set its gap. The melt's height is fixed by an assumed volume for each oxide, which the added thickness mostly repeats.", "note": "This is one small glass. Its step scatters from glass to glass by 0.6 to 1.2 V, depending on the layer, so only the mean of many is a prediction. A state's shares are as the DFT code divides it among the atoms, and another division would give other shares.", "zero_of_the_shifts": "The blank only adds HfO₂ to HfO₂, which should shift nothing, yet its vacuum step lies 0.26 ± 0.05 V from that of the stack with no layer, for an unknown cause. So the zero of these shifts is unsure by about that much, and those from the blank were mostly more negative than the measured ones. This layer's mean shift is negative from the blank and positive from the stack with no layer, so the calculation doesn't show which way it moves a threshold.", "threshold_shift_of_all_cells_V": {"mean": -0.128, "standard_error": 0.074, "cells": 120, "mean_from_the_stack_with_no_layer": 0.146}, "r2SCAN": {"vacuum_step_hafnia_less_silica_eV": -0.951, "slab_gap_eV": 2.087, "highest_filled_state_shares": {"O": 0.95, "Si": 0.0, "Hf": 0.05, "Sn": 0.0, "Mo": 0.0}, "lowest_empty_state_shares": {"O": 0.37, "Si": 0.0, "Hf": 0.05, "Sn": 0.0, "Mo": 0.58}, "threshold_shift_V": -0.873, "largest_force_left_eV_per_angstrom": 0.056, "dopants": {"Mo": {"effective_coordination_number": 4.55, "oxygen_bond_angstrom": 1.841, "share_of_its_oxygens_on_Si": 0.0, "share_of_its_oxygens_on_Hf": 1.0}, "Sn": {"effective_coordination_number": 4.75, "oxygen_bond_angstrom": 2.014, "share_of_its_oxygens_on_Si": 0.24, "share_of_its_oxygens_on_Hf": 0.76}}, "Si_O_Si_bridges": 46, "oxygens_on_one_Si": 5, "O_O_bonds": 0}, "structure_from_the_learned_potentials": {"cell_angstrom": [10.5, 10.5, 30.0], "elements": "O Si O O O O O O Si Si O O O Si O O O Si O O Si O O O Si Si O Si Si Si Si O O O O O O Si Si O Si O Si O O O O O Si Si O O O Si O O O Si O O Si O Si O O Si Si O O O O O Hf O O O Hf O O O O O O O O O Hf O Hf O O O O O O O Hf O O O O O Hf O Hf O O O Hf O Hf Hf Hf O O O Hf O Hf Hf O O O Hf Hf O Hf O Hf O O Hf O O O Hf O Hf Hf Hf O Hf O O O Sn O O O Mo O O Sn Sn Mo O O Sn O O O O O O Sn O O O Sn O", "tags": "11000011000111110101000110110001100010001001010111000100100101010110100021211122221122221212212211122111121222221212111121122122212211111212211111111111111111111111111111", "positions_angstrom": [[2.018, 3.081, 13.405], [0.802, 1.092, 9.566], [7.84, 9.416, 5.904], [8.157, 5.403, 7.693], [1.144, 0.239, 6.151], [3.814, 4.537, 5.891], [6.892, 8.63, 10.464], [7.113, 0.774, 9.741], [5.002, 1.686, 6.426], [2.759, 5.348, 6.854], [5.724, 2.92, 5.68], [5.284, 4.154, 12.515], [4.846, 10.207, 10.455], [4.641, 10.329, 12.08], [6.246, 6.738, 12.368], [4.82, 1.343, 12.656], [7.448, 3.324, 9.202], [9.651, 5.167, 11.658], [1.737, 1.59, 8.273], [3.172, 9.738, 12.427], [8.158, 5.497, 6.066], [0.932, 2.723, 5.953], [3.029, 6.828, 6.272], [9.169, 5.0, 10.114], [9.856, 8.164, 11.899], [9.995, 9.21, 8.956], [9.654, 8.639, 10.396], [0.67, 2.64, 12.373], [6.322, 9.556, 6.47], [4.019, 7.942, 6.888], [8.679, 4.283, 8.744], [5.269, 5.638, 10.245], [10.273, 6.638, 11.897], [1.177, 5.092, 6.753], [6.14, 9.698, 8.088], [0.122, 8.522, 5.908], [10.045, 2.426, 13.631], [4.744, 5.787, 8.75], [5.435, 4.437, 6.135], [9.903, 0.354, 9.006], [5.107, 5.629, 11.86], [5.652, 0.36, 5.81], [0.051, 3.935, 6.53], [7.204, 2.454, 12.903], [9.838, 3.474, 7.925], [5.506, 2.593, 10.585], [8.956, 8.503, 7.944], [1.588, 10.435, 10.454], [1.65, 10.136, 12.046], [6.359, 2.157, 9.296], [4.578, 7.365, 8.324], [5.369, 8.294, 6.056], [9.338, 4.465, 5.577], [6.77, 8.26, 12.04], [8.583, 6.984, 5.666], [2.973, 9.179, 6.797], [0.514, 2.184, 10.742], [1.333, 9.26, 6.754], [5.412, 1.902, 7.971], [1.241, 0.968, 12.878], [9.041, 8.372, 6.322], [5.808, 9.362, 12.724], [1.845, 1.586, 6.653], [8.335, 8.175, 12.666], [5.596, 4.886, 7.697], [5.775, 2.618, 12.198], [6.244, 9.905, 9.666], [3.397, 1.702, 6.243], [0.544, 9.037, 12.543], [3.217, 5.222, 8.436], [0.969, 8.95, 8.311], [6.674, 5.241, 5.436], [6.45, 7.771, 24.138], [5.255, 2.154, 16.338], [10.406, 6.032, 24.511], [6.638, 7.754, 15.134], [4.964, 7.763, 20.347], [3.966, 2.683, 20.827], [2.348, 9.528, 24.558], [5.153, 9.52, 24.507], [2.667, 4.273, 22.734], [10.448, 4.284, 22.548], [6.37, 8.473, 19.059], [10.48, 0.3, 16.205], [2.349, 6.022, 24.552], [7.923, 0.774, 22.747], [6.449, 0.771, 24.134], [7.595, 9.525, 24.564], [2.361, 6.355, 18.591], [10.454, 0.775, 22.551], [8.85, 4.419, 18.845], [10.399, 2.536, 24.502], [2.673, 0.773, 22.743], [1.726, 0.611, 20.298], [5.204, 7.765, 22.549], [7.926, 7.778, 22.753], [5.793, 7.942, 16.903], [5.005, 9.911, 16.913], [8.933, 7.203, 18.739], [5.196, 4.27, 22.541], [2.343, 2.527, 24.553], [8.021, 2.428, 15.96], [4.881, 4.346, 20.078], [5.56, 0.84, 19.331], [7.973, 6.528, 14.452], [10.456, 7.789, 22.558], [4.127, 4.276, 15.067], [7.92, 4.279, 22.741], [3.787, 6.022, 23.024], [7.59, 2.524, 24.553], [9.038, 6.028, 23.037], [1.199, 4.277, 24.131], [1.317, 1.624, 14.977], [5.202, 0.767, 22.546], [9.284, 5.979, 20.878], [5.152, 6.016, 24.503], [10.118, 7.886, 20.325], [9.418, 2.463, 20.967], [3.71, 0.8, 20.187], [5.451, 4.615, 16.437], [5.148, 2.523, 24.5], [4.672, 6.408, 16.475], [9.341, 5.109, 15.246], [1.205, 7.778, 24.141], [1.2, 0.777, 24.136], [3.934, 5.996, 20.782], [3.789, 9.524, 23.03], [7.595, 6.021, 24.562], [9.033, 2.528, 23.028], [9.492, 7.65, 15.451], [10.405, 9.536, 24.522], [3.783, 2.524, 23.023], [6.22, 4.284, 18.543], [0.968, 7.542, 17.214], [6.504, 6.047, 20.295], [10.302, 0.708, 20.238], [1.568, 6.237, 14.246], [6.445, 4.272, 24.129], [1.876, 3.285, 17.838], [9.042, 9.528, 23.042], [2.674, 7.776, 22.746], [10.22, 4.188, 20.415], [3.16, 1.341, 18.224], [7.082, 6.28, 17.334], [1.41, 4.58, 19.545], [9.445, 1.875, 17.169], [3.658, 4.412, 18.442], [6.874, 4.849, 14.972], [0.383, 2.929, 16.252], [7.726, 5.809, 18.947], [9.203, 9.591, 20.985], [0.269, 2.327, 18.746], [0.434, 6.171, 15.807], [7.01, 10.334, 18.604], [4.027, 0.963, 16.606], [2.715, 2.48, 16.146], [1.406, 7.273, 20.015], [2.856, 4.884, 13.766], [10.401, 9.471, 18.882], [8.463, 5.04, 12.783], [0.384, 4.224, 11.995], [3.63, 6.027, 12.344], [2.98, 0.29, 15.273], [4.011, 9.426, 20.891], [8.348, 3.439, 14.258], [7.855, 9.37, 17.077], [1.618, 5.119, 17.031], [8.566, 1.041, 18.776], [9.884, 8.945, 17.028], [3.974, 7.562, 18.627]]}, "structure_after_r2SCAN": {"cell_angstrom": [10.5, 10.5, 30.0], "elements": "O Si O O O O O O Si Si O O O Si O O O Si O O Si O O O Si Si O Si Si Si Si O O O O O O Si Si O Si O Si O O O O O Si Si O O O Si O O O Si O O Si O Si O O Si Si O O O O O Hf O O O Hf O O O O O O O O O Hf O Hf O O O O O O O Hf O O O O O Hf O Hf O O O Hf O Hf Hf Hf O O O Hf O Hf Hf O O O Hf Hf O Hf O Hf O O Hf O O O Hf O Hf Hf Hf O Hf O O O Sn O O O Mo O O Sn Sn Mo O O Sn O O O O O O Sn O O O Sn O", "tags": "11000011000111110101000110110001100010001001010111000100100101010110100021211122221122221212212211122111121222221212111121122122212211111212211111111111111111111111111111", "positions_angstrom": [[2.0, 3.076, 13.233], [0.794, 1.092, 9.537], [7.84, 9.416, 5.904], [8.157, 5.403, 7.693], [1.144, 0.239, 6.151], [3.814, 4.537, 5.891], [6.853, 8.633, 10.441], [7.096, 0.783, 9.756], [5.002, 1.686, 6.426], [2.759, 5.348, 6.854], [5.724, 2.92, 5.68], [5.29, 4.165, 12.454], [4.808, 10.224, 10.414], [4.598, 10.344, 12.037], [6.239, 6.754, 12.343], [4.757, 1.36, 12.606], [7.448, 3.324, 9.202], [9.626, 5.207, 11.605], [1.737, 1.59, 8.273], [3.141, 9.727, 12.38], [8.158, 5.497, 6.066], [0.932, 2.723, 5.953], [3.029, 6.828, 6.272], [9.17, 5.053, 10.064], [9.813, 8.196, 11.895], [9.995, 9.21, 8.956], [9.628, 8.669, 10.393], [0.632, 2.672, 12.263], [6.322, 9.556, 6.47], [4.019, 7.942, 6.888], [8.679, 4.283, 8.744], [5.32, 5.644, 10.217], [10.222, 6.674, 11.876], [1.177, 5.092, 6.753], [6.14, 9.698, 8.088], [0.122, 8.522, 5.908], [9.992, 2.448, 13.486], [4.744, 5.787, 8.75], [5.435, 4.437, 6.135], [9.903, 0.354, 9.006], [5.114, 5.637, 11.819], [5.652, 0.36, 5.81], [0.051, 3.935, 6.53], [7.172, 2.421, 12.778], [9.838, 3.474, 7.925], [5.439, 2.602, 10.527], [8.956, 8.503, 7.944], [1.573, 10.431, 10.412], [1.626, 10.124, 11.996], [6.351, 2.163, 9.286], [4.578, 7.365, 8.324], [5.369, 8.294, 6.056], [9.338, 4.465, 5.577], [6.737, 8.291, 12.02], [8.583, 6.984, 5.666], [2.973, 9.179, 6.797], [0.496, 2.222, 10.656], [1.333, 9.26, 6.754], [5.412, 1.902, 7.971], [1.184, 0.97, 12.772], [9.041, 8.372, 6.322], [5.768, 9.393, 12.683], [1.845, 1.586, 6.653], [8.294, 8.22, 12.629], [5.596, 4.886, 7.697], [5.722, 2.62, 12.133], [6.221, 9.919, 9.659], [3.397, 1.702, 6.243], [0.523, 9.043, 12.53], [3.217, 5.222, 8.436], [0.969, 8.95, 8.311], [6.674, 5.241, 5.436], [6.308, 7.757, 23.78], [5.193, 2.177, 16.1], [10.264, 6.018, 24.154], [6.524, 7.758, 14.922], [4.914, 7.773, 20.031], [3.829, 2.688, 20.501], [2.206, 9.515, 24.201], [5.011, 9.506, 24.15], [2.525, 4.259, 22.377], [10.305, 4.27, 22.19], [6.309, 8.536, 18.794], [10.421, 0.32, 15.986], [2.207, 6.009, 24.195], [7.781, 0.76, 22.389], [6.307, 0.758, 23.777], [7.453, 9.511, 24.207], [2.322, 6.374, 18.333], [10.312, 0.762, 22.194], [8.818, 4.401, 18.462], [10.257, 2.522, 24.144], [2.53, 0.76, 22.386], [1.618, 0.614, 19.966], [5.062, 7.752, 22.192], [7.783, 7.764, 22.396], [5.655, 7.928, 16.675], [4.994, 9.944, 16.672], [8.888, 7.19, 18.356], [5.054, 4.256, 22.184], [2.201, 2.514, 24.196], [7.949, 2.377, 15.761], [4.832, 4.318, 19.809], [5.446, 0.903, 18.984], [7.856, 6.5, 14.333], [10.313, 7.776, 22.201], [4.054, 4.24, 14.869], [7.777, 4.266, 22.384], [3.645, 6.009, 22.667], [7.448, 2.511, 24.195], [8.895, 6.014, 22.68], [1.057, 4.263, 23.774], [1.253, 1.591, 14.812], [5.06, 0.753, 22.189], [9.146, 5.939, 20.486], [5.01, 6.002, 24.146], [10.013, 7.876, 19.973], [9.268, 2.463, 20.628], [3.607, 0.787, 19.898], [5.318, 4.59, 16.281], [5.006, 2.51, 24.143], [4.56, 6.387, 16.215], [9.253, 5.095, 15.147], [1.063, 7.764, 23.784], [1.058, 0.763, 23.778], [3.834, 5.992, 20.397], [3.646, 9.51, 22.672], [7.453, 6.007, 24.205], [8.89, 2.515, 22.67], [9.423, 7.651, 15.213], [10.263, 9.522, 24.165], [3.641, 2.51, 22.666], [6.235, 4.242, 18.347], [0.923, 7.567, 16.956], [6.451, 6.075, 20.018], [10.189, 0.693, 19.956], [1.486, 6.242, 14.049], [6.303, 4.259, 23.772], [1.838, 3.297, 17.6], [8.899, 9.515, 22.684], [2.531, 7.762, 22.389], [10.145, 4.14, 20.049], [3.054, 1.334, 17.964], [6.955, 6.3, 17.121], [1.392, 4.585, 19.276], [9.389, 1.914, 16.957], [3.685, 4.375, 18.098], [6.788, 4.818, 14.838], [0.343, 2.951, 16.061], [7.687, 5.785, 18.688], [9.064, 9.563, 20.641], [0.189, 2.388, 18.53], [0.356, 6.175, 15.609], [6.878, 10.388, 18.222], [3.97, 0.983, 16.377], [2.669, 2.482, 15.914], [1.318, 7.296, 19.711], [2.775, 4.892, 13.61], [10.332, 9.476, 18.592], [8.401, 5.041, 12.673], [0.363, 4.269, 11.918], [3.618, 6.034, 12.231], [2.925, 0.274, 15.068], [3.904, 9.405, 20.551], [8.284, 3.438, 14.116], [7.801, 9.413, 16.771], [1.608, 5.133, 16.776], [8.478, 1.034, 18.502], [9.804, 8.955, 16.756], [3.932, 7.604, 18.303]]}, "run_times": ["melt and quench of 2 cells with the learned potential PET-MAD, 64 runs (170 atoms): 3,435 to 5,877 s each on 4 vCPUs (AMD EPYC, Intel Xeon).", "r²SCAN relaxation, 128 runs (170 atoms): 149 to 1,060 s each on 16 vCPUs (AMD EPYC, Intel Xeon).", "HSE06 single point, 3 runs (170 atoms): 478 to 799 s each on 16 vCPUs (AMD EPYC, Intel Xeon)."]}